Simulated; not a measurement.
{"formula": "Cs2CuSb", "space_group": "Cmcm", "property": "orbital make-up of the electronic states", "method": {"name": "r²SCAN+rVV10, with Löwdin's projections of the states", "program": "our DFT code", "known_error": "In our tests on 61 crystals, our DFT code and VASP agreed within 0.05 eV on a centre and 1 point on a share nine times in ten, but another choice of orbitals often changes a share by 10 to 60% of itself, and typically moves a centre by 0.1 eV, or by 0.3 for an early metal's d and 0.7 for a metal's p."}, "notes": ["Our DFT code projects the states on free atoms' orbitals, made orthogonal by Löwdin's method, and our own script averages over energy, so counts and shares are approximate.", "A shell's centre is the mean energy of the middle 80% of its filled states, over all its element's atoms, and its marks are the means around their 10% and 90% points. Its count includes its share of the bonds, so a formally empty shell has one too.", "Energies are from the valence-band top, and states are counted down to −12 eV, or −17 for Cs 5p, Sb 5s and Sb 5p. A shell may have gaps between its marks, so its centre is a mean and needn't be a level. Weight in a distant band can pull a mark far out, and the centre too.", "The shares of the highest filled and the lowest empty state are means over any states that are degenerate with them. Those within 0.3 eV can differ, since a flatter band nearby can outweigh that state.", "The empty d shell of Cs isn't projected on, so the other atoms' shares take in part of that weight.", "These states are calculated without spin–orbit coupling, which would split Cs 5p and Sb 5p.", "The remaining notes are on the crystal's structure and ground state.", "The gap in r²SCAN+rVV10 is typically 20 to 30% too narrow, by our tests."], "caution": "Some of these results are doubtful; see the notes after them.", "values": {"filled_shells": {"Cs 5p": {"electrons_per_atom": 6.0, "centre_eV": -9.86, "lower_mark_eV": -10.3, "upper_mark_eV": -9.4}, "Cu 3d": {"electrons_per_atom": 9.9, "centre_eV": -1.93, "lower_mark_eV": -2.6, "upper_mark_eV": -1.4}, "Sb 5s": {"electrons_per_atom": 1.7, "centre_eV": -8.25, "lower_mark_eV": -9.2, "upper_mark_eV": -6.2}, "Sb 5p": {"electrons_per_atom": 4.6, "centre_eV": -1.32, "lower_mark_eV": -3.0, "upper_mark_eV": -0.3}}, "shares_within_0.3_eV_of_the_valence_band_top_percent": {"Sb 5p": 66, "Cu 3d": 19, "the rest": 15}, "shares_within_0.3_eV_of_the_conduction_band_bottom_percent": {"Sb 5p": 5, "Sb 5s": 1, "Cu 3d": 1, "the rest": 93}, "shares_of_the_highest_filled_state_percent": {"Sb 5p": 66, "Cu 3d": 20, "the rest": 14}, "shares_of_the_lowest_empty_state_percent": {"Sb 5p": 7, "Sb 5s": 1, "the rest": 92}}, "structure": {"cell": {"a": 11.65, "b": 7.783, "c": 6.886}, "sites": [["Cs", "8g", 0.1646, 0.3262, 0.25], ["Cu", "4a", 0, 0, 0], ["Sb", "4c", 0, 0.7696, 0.25]], "relaxed_in": "r²SCAN+rVV10", "starting_structure": "a calculated one, made by putting other elements into a structure from the Materials Project or the Crystallography Open Database and relaxing it with the learned potential PET-OMat"}, "ground_state": {"method": "r²SCAN+rVV10", "program": "our DFT code", "energy_above_hull_meV_per_atom": 44, "magnetic_order": "none"}, "notes_on_the_results": {"notes": ["The highest energy at which Cs 5p holds most of the states is −9.33 eV, and the next band begins 0.55 eV above that.", "The rest of the states lies in shells that aren't named, such as most elements' outer s, or in no orbital, as between the atoms. At the conduction-band bottom it is so large that the named shells are a poor description. Most metals' empty p shells aren't projected on, so their neighbours' counts and shares take in part of that weight."]}, "run_times": {"this_property": ["Our DFT code, r²SCAN+rVV10 single point with density of states (8 atoms, 4×4×4 k-mesh, 648-point k-mesh for the density of states): 11 s on 16 vCPUs (AMD EPYC)."]}}